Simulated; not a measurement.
{"formula": "TiCoSn", "space_group": "F-43m", "property": "an error bar on a formation energy", "method": {"name": "BEEF-vdW's ensemble, starting from the crystal as relaxed in r²SCAN", "program": "VASP 6.6.1", "settings": {"compare": "elements"}, "run_in": "BEEF-vdW", "as_run": ["Energies in BEEF-vdW, by VASP. Each spread is one standard deviation over its ensemble of functionals, with the structures and densities held.", "The crystal was relaxed again in BEEF-vdW, from its ground state's magnetic order, and its volume grew by 2.2% and its order became antiferromagnetic."], "by_quantity": ["formation energy: BEEF-vdW, with its ensemble's spread"], "in_general": "The crystal, its elements and competing phases are relaxed in BEEF-vdW, a trained functional with an ensemble of variants (Wellendorff et al., 2012). Of our 124 nonmagnetic compounds, 65% had a measured enthalpy within one spread. BEEF-vdW's formation enthalpies were 0.18 eV per atom too shallow for insulators, 0.12 for carbides, nitrides and borides, and about right for intermetallics. The spread misses errors that all variants share, as in NiO. VASP gives the energies, their parts, forces and stresses, and ASE makes the ensemble's members from the parts. Our own scripts step the structures to their minima, take differences between phases, and work out the members' spread and shares."}, "notes": ["Energies in BEEF-vdW, by VASP. Each spread is one standard deviation over its ensemble of functionals, with the structures and densities held.", "It wasn't set against any competing phase.", "All the ensemble's functionals are GGAs, so its spread leaves out what a U or exact exchange would do to d or f electrons with moments. Our 124 test compounds had no moments."], "structure": {"cell": {"a": 5.934}, "sites": [["Ti", "4a", 0, 0, 0], ["Co", "4c", 0.25, 0.25, 0.25], ["Sn", "4b", 0.5, 0.5, 0.5]], "relaxed_in": "r²SCAN", "starting_structure": "a calculated one from the Materials Project"}, "values": {"formation_energy_in_BEEF-vdW_in_eV_per_atom": -0.246, "spread_of_the_formation_energy_over_BEEF-vdW's_ensemble_in_eV_per_atom": 0.115}, "notes_on_the_results": {"notes": ["The crystal was relaxed again in BEEF-vdW, from its ground state's magnetic order, and its volume grew by 2.2% and its order became antiferromagnetic.", "Formation energy: −0.246 eV per atom, with a spread of 0.115, from hcp Ti (space group P6_3/mmc), ferromagnetic hcp Co (space group P6_3/mmc) and grey Sn (space group Fd-3m)."], "on_the_method": {"uncertainty_of_the_calculation": {"formation energy": "0.12 eV per atom"}}}, "run_times": {"this_calculation": ["VASP, BEEF-vdW single point, 4 runs (6 atoms): from 46 s (75 k-points, spin-polarised, light settings) to 4.7 min (400 k-points, spin-polarised) on 16 vCPUs, summing to 11 min.", "The learned potential PET-OMat, finite-difference Hessian to precondition DFT's relaxation, 7 runs (6 atoms): 7 to 12 s each on 4 vCPUs (AMD EPYC), summing to 72 s.", "VASP, BEEF-vdW relaxation, 7 runs (6 atoms): from 4.4 min (400 k-points, 3 steps) to 22 min (400 k-points, spin-polarised, 3 steps) on 16 vCPUs (AMD EPYC), summing to 87 min.", "VASP, BEEF-vdW single point with its error ensemble, 4 runs: from 30 s (2 atoms, 3,888 k-points) to 2.3 min (6 atoms, 400 k-points, spin-polarised) on 16 vCPUs, summing to 4.4 min.", "Together these used 28 vCPU-hours."]}}